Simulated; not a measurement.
{"formula": "Ba3Pd9SbP2", "space_group": "P-3m1", "property": "Mössbauer parameters", "of": {"nucleus": "121Sb"}, "method": {"name": "r²SCAN", "program": "dft", "known_error": "In our tests its isomer shifts missed 16 measured ones by 0.5 mm/s on average, and its quadrupole couplings missed 83 measured ones of various elements, three of them Sb's, by 10% in the median."}, "notes": ["The parameters are for atoms at rest. Velocities are for the γ ray of 37.13 keV. The coupling is eQVzz, for the ground level's tabulated quadrupole moment Q of −543 mb (Stone, IAEA, INDC(NDS)-0833, 2021).", "The isomer shift is against InSb, from the density at the nucleus by a straight line that is fitted to the measured shifts of 16 sites. In our tests that line put InSb itself at +0.47 mm/s, and not at zero. How well it ranks similar crystals hasn't been tested.", "Spin–orbit coupling is left out, which can move the gradients at and beside Sb. In our tests it moved some heavy elements' by next to nothing, and Bi's in Bi₂Se₃ by over half."], "values": {"sites": {"Sb": {"isomer_shift_mm_per_s": 2.66, "quadrupole_coupling_mm_per_s": 4.56, "Vzz_1e21_V_per_m2": -10.4, "asymmetry": 0, "Vzz_axis": "along c"}}}, "structure": {"cell": {"a": 6.526, "c": 8.964}, "sites": [["Ba", "1a", 0, 0, 0], ["Ba", "2d", "1/3", "2/3", 0.3628], ["Pd", "3e", 0.5, 0, 0], ["Pd", "6i", 0.1526, 0.8474, 0.7226], ["Sb", "1b", 0, 0, 0.5], ["P", "2d", "1/3", "2/3", 0.8376]], "relaxed_in": "r²SCAN", "starting_structure": "a calculated one from the Alexandria database"}, "ground_state": {"method": "r²SCAN", "program": "dft", "energy_above_hull_meV_per_atom": 110, "magnetic_order": "none"}, "notes_on_the_results": {"notes": ["By Löwdin's projections, Sb's valence shell holds 1.44 s and 3.64 p electrons, of which the p orbital along the axis of Vzz holds 1.25 electrons, and the two across it 1.19 each on average. These counts move charge from anions to cations, so they compare only between sites with like neighbours, and to about 0.03 electron. In our tests an imbalance of under 0.2 electron followed the gradient poorly. In a few test crystals an s electron was worth about −19 mm/s of shift, and a p electron +1."]}, "run_times": {"this_property": ["r²SCAN single point with electric field gradients, 2 runs (15 atoms): 20 s (288 k-points) and 26 s (700 k-points) on 16 vCPUs (Intel Xeon).", "r²SCAN single point (15 atoms, 288 k-points): 25 s on 16 vCPUs (Intel Xeon).", "Together these used 19 vCPU-minutes."]}}